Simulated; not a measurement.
{"film": "amorphous In–Ga–Zn oxide (In:Ga:Zn = 3:2:1)", "defect": "an oxygen vacancy", "method": "Plane-wave PAW DFT in VASP 6.6.1, with the potentials In_d, Ga_d_GW, Zn, O and H, at 450 eV, in a periodic amorphous cell of about 72 metal atoms, made self-consistent at the one k-point (¼, ¼, ¼). Each run begins with a rough one in PBEsol, which in a charged cell gives a BRMIX warning, as it starts from neutral atoms. Every run is a single point at a structure that r²SCAN relaxed in our DFT code, in a cell that a learned potential had quenched. A defect's structure is a minimum from a search about one site. It needn't be the lowest there, nor its charge the stable one. The cell has one defect for about 100 O, and a uniform background cancels any charge. Its O are matched to the perfect film's by the least movement, which also names any vacant site, and a distance from the defect is from the nearest of that site and its H. r²SCAN and LAK are meta-GGAs, and HSE06 is a screened hybrid. A quadrupole coupling, as NMR sees it, is C_Q = eQV_zz/h, where V_zz is the largest principal value in size of the electric field gradient at the nucleus, with the atoms at rest and no spin. η is that tensor's asymmetry, from 0 to 1, and near 1 the sign of C_Q means little. Q is 2.85783 for ²H, −25.58 for ¹⁷O, 772 for ¹¹⁵In, 107 for ⁷¹Ga and 122 for ⁶⁷Zn, in mb (Pyykkö, Mol. Phys. 116, 1328, 2018), the last good to 8%. The cores are frozen, so their polarisation is left out. The atoms described are any H, any hydroxyl's O, the nearest metal to any H on metal and, where electrons are trapped, the nearby metal or pair of metals whose spheres gain most s electrons in r²SCAN. Beside an H, those must also match the metals that hold the electrons in our DFT code. If that leaves no O or no metal, the most changed one is added, which is that within 4 Å whose 1s level the defect moves most, up or down. In, Ga and Zn count as bonded to O within 2.65, 2.35 and 2.5 Å, and to H within 2.45, 2.2 and 2.25, and H to O within 1.3.", "film's_making": "The film is modelled by 8 cubic, periodic and stoichiometric cells of 174 atoms, with no surface and no hydrogen of their own. A learned potential cooled each from a melt, at 10 K/ps from 1,900 to 700 K, at no pressure. r²SCAN relaxed the cells to zero pressure, though a cube keeps a shear stress of about 1 GPa, and aged them: it put a vacancy (neutral, and +2) or a proton at each O, or a hydride beside each metal atom, relaxed, undid that and relaxed again, and kept any form that was over 0.04 eV lower with no O–O or metal–metal bond. A wider search can still find lower ones. A sputtered or ALD film isn't made so, and its structure may differ.", "known_errors": "Against PySCF's r²SCAN with all electrons in 11 small molecules, the gradients at In, Ga and Zn were on average 10 to 12% too small with the usual potentials, and 2 to 4% with semicore ones, which free the next s and p shells. With either they were about 4% too small at O, and 3% too large at H. In four cells of amorphous InGaZnO₄, semicore potentials raised In's by 10%, Ga's by 9% and Zn's by 4%. No value here is corrected for that. In five defects' cells with the usual potentials, a cutoff of 600 eV or four k-points moved an element's in r²SCAN by under 1% on average. No larger cell was tried, and no second code has repeated a film.", "lab_check": "Against seven measured couplings of Zn, Ga and O in crystalline oxides and hydroxides, r²SCAN's median miss was 20%, which misses our bar of 15%, LAK's 20% and HSE06's 18%. r²SCAN's were 20 to 26% too small at three Ga, 43% at the one Zn, and up to 17% too large at three O. With semicore potentials, which we tried afterwards, its median miss was 18%. We found none at In or H, or in a film.", "series": "Quadrupole couplings: oxygen vacancies in amorphous In–Ga–Zn oxide (In:Ga:Zn = 3:2:1)", "cell": {"name": "cell 5, site 73", "atoms_with_no_defect": "In36 Ga24 Zn12 O102", "side_Å": 12.98, "film's_density_g/cm³": 6.15}, "charge": "+2", "metals_about_the_vacant_site_in_the_perfect_film": "In3Zn", "atoms_within_4_Å_of_the_defect_or_described_below,_by_their_numbers_in_this_cell,_xyz_in_Å": "the vacant site: 0.00 0.00 0.00; O 96: 1.36 0.75 -0.69; In 4: -0.37 2.03 -1.03; In 1: 1.94 0.36 1.24; O 134: -1.51 1.64 0.78; Zn 62: -0.40 -2.20 -1.02; In 20: -1.97 -0.24 1.50; O 133: -1.99 -1.76 0.01; O 110: 0.53 1.05 2.63; O 79: -2.07 1.11 -1.81; O 100: -0.65 -1.51 2.56; O 145: 2.06 -1.84 1.35; O 159: -0.30 -1.45 -2.71; Ga 51: -0.51 2.62 2.07; O 160: 0.12 3.58 0.53; In 27: 2.69 1.69 -2.12; O 168: 0.88 2.95 -2.38; O 139: -3.90 0.29 0.58; Ga 40: 1.11 -0.89 -3.71", "about_this_form": ["The film doesn't go back once this defect is undone, so its changes include a lasting rearrangement."], "nuclei": [{"nucleus": "¹⁷O of atom 134", "is": "the most changed O within 4 Å", "neighbours_(and_how_many_O_each_metal_has)": "Ga at 1.91 Å (5 O), In at 2.06 Å (6 O), In at 2.18 Å (6 O), In at 2.32 Å (6 O)", "from_the_defect_Å": 2.36, "in_the_perfect_film": "Ga at 1.91 Å (5 O), In at 2.10 Å (6 O), In at 2.18 Å (6 O), In at 2.20 Å (6 O)", "moved_from_there_Å": 0.38, "in_the_perfect_film_in_r²SCAN": {"C_Q_MHz": -2.48, "η": 0.56}, "C_Q_MHz": {"r²SCAN": 1.52, "LAK": 1.37, "HSE06": 1.66}, "η": {"r²SCAN": 0.26, "LAK": 0.25, "HSE06": 0.3}}, {"nucleus": "⁶⁷Zn of atom 62", "is": "the most changed metal within 4 Å", "neighbours": "O at 1.85, 1.92 and 1.94 Å; nearest metal Ga at 2.90 Å", "from_the_defect_Å": 2.46, "in_the_perfect_film": "O at 1.92, 2.03, 2.06 and 2.07 Å; nearest metal In at 3.08 Å", "moved_from_there_Å": 0.42, "in_the_perfect_film_in_r²SCAN": {"C_Q_MHz": 22.8, "η": 0.21}, "C_Q_MHz": {"r²SCAN": 48.1, "LAK": 48.8, "HSE06": 48.4}, "η": {"r²SCAN": 0.36, "LAK": 0.35, "HSE06": 0.39}}], "other_atoms_within_4_Å": {"columns": "the atom (and its neighbours), its distance from the defect in Å, C_Q in MHz in the perfect film in r²SCAN, the same here in r²SCAN, LAK and HSE06, and η here in r²SCAN", "rows": ["O 96 (In3, was In2Ga) 1.71 5.15 4.43 4.08 4.70 0.34", "In 4 (6 O) 2.31 -286 -224 -222 -236 0.82", "In 1 (5 O, was 6 O) 2.33 131 156 154 164 0.30", "In 20 (6 O) 2.48 207 255 254 269 0.25", "O 133 (In2Zn2) 2.65 -1.81 -2.07 -1.99 -2.12 0.67", "O 110 (In2GaZn) 2.89 -2.90 2.97 2.91 2.99 0.79", "O 79 (In3) 2.97 -3.66 -3.99 -3.63 -4.26 0.95", "O 100 (In2Zn2, was In3Zn2) 3.05 -2.88 -3.79 -3.50 -4.05 0.65", "O 145 (In2Ga) 3.07 4.34 5.09 4.66 5.34 0.26", "O 159 (GaZn2) 3.09 5.41 5.60 5.18 5.80 0.42", "Ga 51 (5 O) 3.38 18.3 -12.9 -12.8 -13.1 0.80", "O 160 (In2Ga2) 3.62 -1.44 -1.57 -1.56 -1.55 0.41", "In 27 (6 O) 3.82 232 -104 -103 -111 0.52", "O 168 (In3Ga, was In2Ga) 3.89 5.11 2.99 2.87 3.08 0.30", "O 139 (In3Ga) 3.96 -2.72 -2.83 -2.71 -2.90 0.52", "Ga 40 (4 O) 3.97 22.0 17.9 17.8 18.5 0.81"]}, "run_times": ["r²SCAN ground state, with core levels and field gradients, in VASP, 2 runs (173 to 174 atoms): 548 to 596 s each on 16 vCPUs (Intel Xeon).", "LAK ground state, with core levels and field gradients, in VASP (173 atoms): 615 s on 16 vCPUs (Intel Xeon).", "HSE06 ground state, with core levels and field gradients, in VASP (173 atoms): 5,682 s on 16 vCPUs (AMD EPYC)."]}